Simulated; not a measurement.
{"formula": "ThAu2Hg", "space_group": "Fm-3m", "property": "optical response and colour of a metal", "method": {"name": "r²SCAN", "program": "dft", "known_error": "In our tests on 21 metals, its reflectance near 633 nm missed the measured one by 4 percentage points in the median, but by 19 to 28 in copper, TiN and AuAl₂, and in an earlier test by 38 in VN."}, "notes": ["The spectrum is that of independent particles, without local fields or spin–orbit coupling. The free electrons' damping isn't calculated, but taken as 0.1 eV. The transitions between bands are smeared by 0.1 eV, and their lifetimes, which would smooth peaks and dips, are left out.", "A reflectance is a flat surface's at normal incidence, and the colour is that of its mirror reflection in daylight. They and ε are means over polarisations. The film is free-standing and has that mean ε, and the sunlight is AM1.5G. The sphere is far smaller than the wavelength, and a value for a range is a mean over photon energy. The dip is the lowest clear local minimum from 390 to 750 nm, and its place is only rough.", "r²SCAN puts the filled d bands of Au too high, so any transitions from them begin too low, in a true metal by some tenths of an eV.", "The lowest plasmon is taken as the first energy at which ε₁ rises through zero with an ε₂ under 2, or under 5 if that zero is sharp. The strongest peak of energy loss can lie far higher. Over 8 eV ε₁ often grazes zero, so the plasmon can be many eV wide, and another zero could have counted. Its energy hasn't been tested against measurement."], "values": {"unscreened_plasma_energy_of_free_electrons_eV": 6.05, "lowest_plasmon_eV": 12.18, "interband_onset_eV": null, "reflectance_percent": {"450 nm": 37, "550 nm": 44, "633 nm": 68, "650 nm": 71}, "permittivity_at_633_nm": {"ε1": -8.0, "ε2": 6.5}, "dip_in_reflectance": {"wavelength_nm": 490, "reflectance_percent": 35}, "interband_ε2": {"0.5 eV": 73, "0.75 eV": 59, "1 eV": 39, "1.25 eV": 14, "1.5 eV": 11, "2 eV": 5.9, "3 eV": 9.7, "5 eV": 8.2}, "plasmonic_quality_−ε1/ε2_at_633_nm": 1.2, "colour_CIELAB": {"L*": 74, "a*": 16, "b*": 13, "C*": 20}, "sunlight_absorbed_by_an_opaque_piece_percent": 32, "daylight_through_a_10_nm_film_percent": 51, "absorption_of_a_small_sphere_in_water_um2_per_um3": {"400 to 700 nm": 26, "700 to 1350 nm": 3.5}, "mean_interband_ε2_from_800_to_2500_nm": 37}, "structure": {"cell": {"a": 7.12}, "sites": [["Th", "4a", 0, 0, 0], ["Au", "8c", 0.25, 0.25, 0.25], ["Hg", "4b", 0.5, 0.5, 0.5]], "relaxed_in": "r²SCAN", "starting_structure": "a calculated one from the Alexandria database"}, "ground_state": {"method": "r²SCAN", "program": "dft", "energy_above_hull_meV_per_atom": 10, "magnetic_order": "none"}, "notes_on_the_results": {"notes": ["The mean ε₁ first rises through zero at 2.40 eV, but with an ε₂ of 6.9 that is too damped to count as a plasmon. The lowest zero that is sharp, or has little loss, is the plasmon at 12.18 eV.", "Up to 8 eV, the mean ε₂ of the transitions between bands has local peaks of 12 at 3.4 eV, 7.9 at 6.1 eV and 7.5 at 7.4 eV. It is already over 1 at 0.3 eV, the lowest energy that is looked at, so no onset is given. A clear window, in which it stays under 1 just above the plasmon, is looked for only where the plasmon lies under 5 eV.", "Between 0.5 and 5 eV, a small sphere of it in water absorbs with its most prominent peak at 2.20 eV, where its cross-section for each volume is 38 μm² per μm³ and ε is −3.1 + 6.2i. By 5 eV that cross-section has risen further, to 61. The sphere's plasmon needs ε₁ near −3.5 and a small ε₂.", "The remaining notes are on the crystal's structure and ground state.", "The crystal lies 10 meV per atom above another structure of this formula, one from our own calculations in space group Cmcm."]}, "run_times": {"this_property": ["r²SCAN single point with independent-particle optics (4 atoms, 9×9×9 k-mesh, 75 bands, k·p interpolation between the k-points): 35 s on 4 vCPUs (Intel Xeon)."]}}